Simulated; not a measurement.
{"defect": "F in place of O", "place": "2.1 Å from the electrode's outer plane at interface 1", "stack": "amorphous Al₂O₃ between TaN(001) electrodes with 4.8 more O per nm²", "series": ["F in place of O, in a stack of amorphous Al₂O₃ between TaN(001) electrodes with 4.8 more O per nm², by its depth", "Impurities in place of O at interface 1, in a stack of amorphous Al₂O₃ between TaN(001) electrodes with 4.8 more O per nm², by the element", "F in place of O at the interface, for amorphous Al₂O₃ between electrodes, by the electrode"], "model": "The clean cell has 327 atoms and an area of 126 Å², with sides of 11.2 and 11.2 Å. It repeats the electrode and the oxide with no vacuum, so it's a shorted capacitor with two interfaces, whose outer planes of metal are 19.5 Å apart. The electrode is 5 atomic planes of stoichiometric rock-salt TaN(001). It has r²SCAN's lattice. The oxide has 6 O atoms beyond its formula for each interface. So thin a glass lies partly in layers along the electrodes. In r²SCAN this glass's bands lie about 0.4 eV higher in its middle than near its faces, which a charged defect feels, and which the given edges average out. The learned potential PET-MAD melted the oxide and cooled it over 19 ps to its bulk's density, with springs that kept the electrode whole and the layers from mixing. r²SCAN took the lowest of 3 such stacks, tried 28 local disturbances on it (none of the last round lowered it by over 0.06 eV), and relaxed its atoms and period. It is one model, and a real interface has many structures. A barrier comes from a straight line through the oxide's inner potentials, extended towards the metal, though in a glass they can bend. ", "method": "Plane-wave PAW DFT, with waves that fade out about a cutoff of 510 eV and end at 561, a shifted 2×2×1 k-mesh and 0.2 eV of Gaussian smearing, extrapolated to none. The meta-GGA r²SCAN relaxed all the atoms. The screened hybrid HSE06, the meta-GGA LAK and the GGA PBEsol are single points on its structures. Each functional's last run had a search for lower electronic states, and a free spin unless a note says otherwise. A hybrid gives the oxide the widest gap of these, and is the least suited to the metal. The learned potential PET-MAD relaxed 13 starts at this site. r²SCAN relaxed 2 of the resulting forms. Before r²SCAN's lowest form was chosen, another learned potential relaxed 64 distortions of the best so far, which gave no new form to try. The lattice is the clean stack's. Every formation energy includes r²SCAN's step to a 4×4×1 mesh, which is +0.03 eV. The oxide's band edges are its bulk's in the same functional, lined up by the potential at its inner atoms. A glass's lie in the tails of its bands. The cell is neutral, so any charge on the defect comes from the electrodes, whose Fermi level sets it. Every value is for this cell's 8.0 × 10¹³ defects per cm², with no correction to a lone defect. Inside the oxide that density favours smaller charges, lowers a positive defect's levels and raises a negative one's. No value has vibrations or temperature.", "known_errors": "Against 10 measured barriers for electrons, in stacks with stoichiometric interfaces, HSE06 was 1.34 eV off on average (42% of their size), mostly too low. That failed our check, as it did no better between like cases than predicting no change. Against 8 measured barriers for electrons, in stacks with oxidised interfaces, HSE06 was 0.80 eV off on average (25% of their size), mostly too low. That failed our check, as it did no better between like cases than predicting no change. A defect's shift of the barrier had the measured sign in 9 of 9 cases in HSE06, as a median over sites, though 7 of those medians were under 0.1 eV. No formation energy or size of a shift was checked. Where this model's barriers differ from a real gate's, a defect inside the oxide can take another charge there, and its energy differs by about its charge times that. In r²SCAN, doubling the cell's area (at one k-point) lowered the formation energies of charged defects inside the oxide by 0.07 to 0.21 eV in HfO₂ (four cases, averaging 3.5% of their mean size) and by 0.4 to 0.5 eV in SiO₂ (three, 23%). It moved two in amorphous Al₂O₃ by −0.1 and +0.7 eV, the second of which had rebuilt the small cell's glass, and two at an interface by up to 0.06 eV. A harder search, from other random starts, agreed within 0.02 eV in 22 of 23 sampled cases, and lowered one O vacancy in a glass by 1.4 eV (23%). Both used only PET-MAD. Further starts from another learned potential lowered 5 of 50 cases by over 0.1 eV, by a median of 0.4 eV (19%) and up to 4.8, and the method says whether this case had those. No search annealed, so a lower form can still be missed, above all in a glass.", "conventions": "A formation energy exchanges atoms with F₂ molecules and O₂ molecules. Edges and peaks count from the Fermi level, and the near atoms' places from the defect, with z rising through the oxide from interface 1 to 2. The barrier runs from the Fermi level to the oxide's conduction edge. The bands' shift fades towards a far electrode because the two are shorted. The barrier's shift follows that of the bands back to the nearer interface, and a positive one raises the electrode's effective work function. A peak is one in the density of Kohn–Sham states on the oxide's atoms near the defect, between −5 and +2.8 eV, and isn't a charge transition level. An orbital of both spins that lay wholly on those atoms would count as two states.", "the_site_in_the_clean_stack_in_r²SCAN": [{"atom": "O190", "bonds_angstrom": ["Al 1.88", "Ta 1.97", "Al 1.98"], "bader_charge": -1.49}], "formation_energy_eV": {"HSE06": -0.29, "LAK": -0.27, "r²SCAN": -0.24, "PBEsol": -0.1}, "shift_of_that_barrier_eV": {"HSE06": -0.17, "LAK": -0.17, "r²SCAN": -0.16, "PBEsol": -0.14}, "agreement_of_the_functionals": {"formation_energy": "the same sign in all, with a spread of 0.19 eV, or 84% of its mean size", "shift_of_the_barrier": "the same sign in all, with a spread of 0.03 eV, or 19% of its mean size"}, "relaxed_structure": {"r²SCAN": {"bonds_angstrom": {"F328": {"Al217": 1.91, "Ta128": 2.21}}, "largest_move_of_a_host_atom_angstrom": {"within 5 Å": 0.2, "beyond": 0.18}, "near_atoms_angstrom": {"F328": [0.0, 0.0, 0.0], "Al217": [-0.12, 0.05, 1.9], "Ta128": [-0.11, 0.04, -2.21], "Al200": [2.28, 0.38, 0.01], "O197": [1.82, 0.31, 1.76], "O254": [0.03, -1.89, 1.84], "O318": [1.62, 2.22, -0.1], "O143": [-0.47, 1.92, 1.95], "O319": [2.35, -1.57, -0.04], "N120": [2.07, 0.26, -1.95], "N121": [-0.39, 2.08, -1.92], "O219": [-2.0, -0.36, 2.05], "N127": [-2.09, -0.53, -2.06], "O238": [-2.54, 1.65, -0.15], "Al303": [0.31, 3.02, 0.81], "N108": [0.4, -2.22, -2.21], "O192": [-1.72, -2.66, -0.03]}}}, "electrons": {"HSE06": {"those_edges_as_the_layer_of_defects_shifts_them_eV": {"valence": -4.02, "conduction": 1.42}, "peaks_that_it_adds_in_that_gap": "none found", "bader_electrons_gained_by_the_electrode": 0.43, "bader_charges": {"F328": -0.89, "Al217": 2.6, "Ta128": 2.25}, "their_changes_from_the_clean_stack": {"Al217": 0.01, "Ta128": -0.2}, "spin_on_the_near_atoms_muB": 0.0, "shift_of_the_oxide's_bands_eV_by_distance_from_that_interface": {"5 Å": -0.12, "7 Å": -0.14, "10 Å": -0.12, "13 Å": -0.1, "16 Å": -0.08}}, "LAK": {"those_edges_as_the_layer_of_defects_shifts_them_eV": {"valence": -3.38, "conduction": 1.1}, "peaks_that_it_adds_in_that_gap": "none found", "bader_electrons_gained_by_the_electrode": 0.43, "bader_charges": {"F328": -0.89, "Al217": 2.61, "Ta128": 2.31}, "their_changes_from_the_clean_stack": {"Al217": 0.01, "Ta128": -0.2}, "spin_on_the_near_atoms_muB": 0.0, "shift_of_the_oxide's_bands_eV_by_distance_from_that_interface": {"5 Å": -0.12, "7 Å": -0.14, "10 Å": -0.11, "13 Å": -0.09, "16 Å": -0.08}}, "r²SCAN": {"those_edges_as_the_layer_of_defects_shifts_them_eV": {"valence": -3.25, "conduction": 1.12}, "peaks_that_it_adds_in_that_gap": "none found", "bader_electrons_gained_by_the_electrode": 0.42, "bader_charges": {"F328": -0.89, "Al217": 2.6, "Ta128": 2.2}, "their_changes_from_the_clean_stack": {"Al217": 0.01, "Ta128": -0.2}, "spin_on_the_near_atoms_muB": 0.0, "shift_of_the_oxide's_bands_eV_by_distance_from_that_interface": {"5 Å": -0.11, "7 Å": -0.13, "10 Å": -0.11, "13 Å": -0.09, "16 Å": -0.07}}, "PBEsol": {"those_edges_as_the_layer_of_defects_shifts_them_eV": {"valence": -2.94, "conduction": 0.68}, "peaks_that_it_adds_in_that_gap": "none found", "bader_electrons_gained_by_the_electrode": 0.38, "bader_charges": {"F328": -0.87, "Al217": 2.55, "Ta128": 2.08}, "their_changes_from_the_clean_stack": {"Al217": 0.01, "Ta128": -0.18}, "spin_on_the_near_atoms_muB": 0.0, "shift_of_the_oxide's_bands_eV_by_distance_from_that_interface": {"5 Å": -0.1, "7 Å": -0.11, "10 Å": -0.09, "13 Å": -0.07, "16 Å": -0.07}}}, "run_times": ["search of the defect's forms with the learned potential PET-MAD (327 atoms): 294 s on 16 vCPUs (AMD EPYC).", "relaxation with r²SCAN, 3 runs (327 atoms): 197 to 1,099 s each on 16 vCPUs (AMD EPYC, Intel Xeon).", "single point with r²SCAN, 4 runs (327 atoms): 277 to 1,039 s each on 32 vCPUs (AMD EPYC, Intel Xeon).", "relaxations with a learned potential, and not DFT (327 atoms): 15 s on one shared H100.", "single point with HSE06, 2 runs (327 atoms): 200 to 257 s each on one H200.", "single point with LAK, 2 runs (327 atoms): 797 to 1,428 s each on 32 vCPUs (AMD EPYC).", "single point with PBEsol, 2 runs (327 atoms): 501 to 856 s each on 32 vCPUs (AMD EPYC, Intel Xeon)."]}